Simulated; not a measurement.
{"formula": "BaMoO4", "space_group": "I4_1/a", "property": "how the gap and the moments change with volume and pressure", "method": {"name": "a calculation under pressure, starting from the crystal as relaxed in optB86b-vdW", "program": "VASP 6.6.1", "run_in": "optB86b-vdW", "as_run": ["VASP calculated the response to pressure, in optB86b-vdW."], "in_general": "The crystal is held at 2% less and more volume, or 1% if its gap is narrow, with its shape and atoms relaxed, in the ground state's own method and magnetic order. The gap is that method's own, and not a hybrid's. No slope counts where the two sides differ widely, as when another band edge or spin state takes over. Our DFT code or VASP gives each cell's forces, stress, moments and levels. Our DFT code relaxes the atoms, and our own scripts do so for VASP, whose stress they correct for its cutoff. They also choose the cells and take differences."}, "values": {"gap's_slope_with_the_logarithm_of_the_volume_in_eV": -0.09, "gap's_slope_with_pressure_in_meV_per_GPa": 1.3, "least_direct_gap's_slope_with_the_logarithm_of_the_volume_in_eV": -0.09, "growth_of_the_moments_for_1%_more_volume_in_%": null, "bulk_modulus_under_hydrostatic_pressure_in_GPa": 63}, "structure": {"origin_choice": 2, "cell": {"a": 5.597, "c": 12.741}, "sites": [["Ba", "4a", 0, 0.25, 0.125], ["Mo", "4b", 0, 0.25, 0.625], ["O", "16f", 0.1227, 0.0159, 0.703]], "relaxed_in": "optB86b-vdW", "starting_structure": "a measured one from the Crystallography Open Database"}, "notes_on_the_results": {"notes": ["VASP calculated the response to pressure, in optB86b-vdW.", "Under pressure: with 2% less and more volume (steps of 0.02 in ln V), and the shape and atoms relaxed, the pressure changes by +1.31 and −1.21 GPa, which is a bulk modulus of 63.0 GPa. Each 1% of volume changes a by 0.29% and c by 0.43%.", "The optB86b-vdW gap changes by +2 meV when squeezed and by −2 meV when stretched, so dE/d ln V is −0.09 eV and dE/dP is 1.3 meV per GPa.", "The gap stays direct, so the least direct gap has the same slope."]}, "run_times": {"this_calculation": ["The learned potential PET-OMat, finite-difference Hessian to precondition DFT's relaxation, 5 runs (12 atoms): 10 to 11 s each on 4 vCPUs (AMD EPYC), summing to 52 s.", "VASP, optB86b-vdW relaxation in a fixed cell, 5 runs (12 atoms, 200 k-points): from 2.1 min (2 steps) to 4.5 min (3 steps) on 16 vCPUs (AMD EPYC), summing to 17 min.", "VASP, optB86b-vdW single point with band energies, 3 runs (12 atoms, 4×4×4 k-mesh): from 82 s (bands at 24 k-points) to 1.9 min (bands at 44 k-points) on 16 vCPUs (AMD EPYC), summing to 4.6 min.", "Together these used 5.8 vCPU-hours."]}}